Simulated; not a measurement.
{"formula": "Ca2Ga2O5", "space_group": "Ima2", "property": "effective masses", "method": {"name": "r²SCAN without spin–orbit coupling or phonons, as the bare bands' conductivity masses, averaged over each edge's carriers at 300 K", "program": "The DFT code and BoltzTraP2 26.3.1", "known_error": "In our tests against HSE06 with spin–orbit coupling, r²SCAN's mean masses were 8% off for the electrons of 12 semiconductors and 13% off for the holes of nine, which were mostly too light."}, "notes": ["A carrier's mass is the harmonic mean over directions.", "The distance to the next band is the least at one k-point, among the states within 0.1 eV of the edge.", "Values are capped at 50 mₑ. A heavier mass is only rough, and the interpolation's noise can make it far too light.", "The remaining notes are on the crystal's structure and ground state.", "The gap in r²SCAN is typically 20 to 30% too narrow, by our tests."], "structure": {"cell": {"a": 14.581, "b": 5.57, "c": 5.351}, "sites": [["Ca", "8c", 0.1071, 0.0276, 0], ["Ga", "4a", 0, 0, 0.4884], ["Ga", "4b", 0.25, 0.5706, 0.0354], ["O", "4b", 0.25, 0.6238, 0.3855], ["O", "8c", 0.0142, 0.7458, 0.2401], ["O", "8c", 0.1411, 0.0702, 0.4581]], "relaxed_in": "r²SCAN", "starting_structure": "a calculated one from the Materials Project"}, "values": {"electron_mass_mₑ": 0.34, "electron_masses_by_direction_mₑ": {"along a": 0.32, "along c": 0.34, "along b": 0.36}, "electron_density_of_states_mass_mₑ": 0.33, "effective_density_of_conduction_states_at_300_K_per_cm3": 4.9e+18, "conduction_bottom_at": "Γ", "distance_to_the_next_conduction_band_eV": 2.41, "hole_mass_mₑ": 1.1, "hole_masses_by_direction_mₑ": {"along c": 0.4, "along b": 3.0, "along a": "over 50"}, "hole_density_of_states_mass_mₑ": 3.4, "effective_density_of_valence_states_at_300_K_per_cm3": 1.6e+20, "valence_top_at": "Γ", "distance_to_the_next_valence_band_eV": 0.38}, "ground_state": {"method": "r²SCAN", "program": "dft", "energy_above_hull_meV_per_atom": 9, "magnetic_order": "none"}, "notes_on_the_results": {"notes": ["Holes, whose edge lies at Γ: 0.40 mₑ along c, 3.03 along b and 18000 along a, with a harmonic mean of 1.06. Their density-of-states mass, with all bands and valleys, is 3.37 mₑ. At the edge's own wavevector, the next band lies 0.45 eV lower. Among the states within 0.1 eV of the edge, that vertical distance falls to about 0.38 eV."]}, "run_times": {"this_property": ["r²SCAN single point with band energies, 2 runs (18 atoms, 48 k-points): 14 s (bands at 1 k-point) and 28 s (bands at 48 k-points) on 4 vCPUs (AMD EPYC).", "r²SCAN single point with band energies, 5 runs (18 atoms, 48 k-points): from 18 s (bands at 123 k-points) to 52 s (bands at 257 k-points) on 16 vCPUs, summing to 2.9 min.", "BoltzTraP2, band interpolation and Boltzmann transport (18 atoms, 3 bands, 647 irreducible k-points): 16 s on 4 vCPUs (AMD EPYC).", "Together these used 50 vCPU-minutes."]}}